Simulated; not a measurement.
{"fragment": "Pt(CH3)", "formula": "PtCH3", "face": "Pt(111)", "about": "Part of a network of reactions for the thermal atomic layer deposition of Pt on itself. The slab was cut from the crystal at rev-vdW-DF2's lattice (a = 3.954 Å), and is 6.8 Å thick, with its lowest 50% of atoms held. In rev-vdW-DF2's tests of this slab with Cl, CO and an adatom, a finer k-mesh than the energies' moved an energy of adsorption by up to 0.02 eV (1.5%), a wider cell (where the site was the same) by 0.03 eV (1.7%), and more held layers by 0.04 eV (2.7%), where the percentages are of those energies' mean size.", "method": "Plane-wave PAW DFT. rev-vdW-DF2 made the structures and vibrations, from starts that learned potentials proposed, and r²SCAN+rVV10, optB88-vdW and RPBE are single points on those structures. optB88-vdW is close kin to rev-vdW-DF2, so their agreement shows little, and RPBE has no dispersion, so it binds large fragments too weakly. A star marks what is adsorbed. Each fragment is alone in its cell on a clean face, where a film that grows is crowded and rough. Energies are electronic, with no zero-point energy unless they say so. The slab is Pt76, with its lowest 38 atoms held, in a cell of 1.29 nm² by 25 Å, with a dipole correction. Its k-mesh is 2×2 shifted for structures and 3×3 shifted for energies, which are extrapolated from a Gaussian smearing of 0.2 eV. Each energy had a search for lower electronic states. rev-vdW-DF2's also tested for a magnet, and the other methods have spin only where it found one. Free molecules and solids were relaxed in rev-vdW-DF2 too, in cells and meshes of their own, and each method has one cutoff for them and the slab. Atoms count as bonded within 1.22 times the sum of their covalent radii plus 0.1 Å, and hollows of different stacking aren't told apart. Wavenumbers are with the slab held still, so by the reduced mass the stretch of a bond to one of its atoms is too low, by up to about half where that atom is much the lighter.", "search": "The learned potential PET-MAD relaxed 40 starts, which were made by docking it at random sites. It then tried 16 changes to the lowest. Another learned potential relaxed 96 more starts. DFT relaxed 4 of the proposed structures.", "known_errors": ["Against 9 binding energies of H, O and small molecules on Ru, Rh and Ir, derived from measurements, the mean absolute error was 0.33 eV (29% of the mean size) in rev-vdW-DF2, 0.49 (43%) in r²SCAN+rVV10, 0.33 (29%) in optB88-vdW and 0.29 (25%) in RPBE. In rev-vdW-DF2, all of them were too strong. RPBE's error is mostly that of NH₃ and two alkanes, which it binds too weakly or not at all. In rev-vdW-DF2, 7 differences between them of over 0.2 eV (0.61 on average) were 25% off, and 100% had the right sign. So rev-vdW-DF2 missed our pass mark (0.2 eV and 25%, with differences under 50% off and 85% right in sign). Trends between faces are barely tested. No measured case had a halogen, a precursor or a large ligand, or was on Mo or a compound.", "In all 26 whole reactions that were checked against tabulated enthalpies (of metal halides, carbonyls and RuO₄), all four methods put the way from the gaseous precursor to the film too far uphill, by a mean 1.6 to 1.9 eV a molecule (47% to 57% of the mean size). Their spread doesn't show this error, and how it's shared among the steps is unknown.", "A random 75 early fragments were searched again, about three times as hard and from another seed. In rev-vdW-DF2 that found a state over 0.1 eV lower (3% of a mean formation energy) in 6 of them, by at most 0.8 eV. The larger ones among them had had about 50 to 65 starts on PET-MAD, where later ones have 112."], "first_starts_that_became_something_else_on_PET-MAD": {"Pt* + CH3*": 2}, "formation_energy_eV": {"reaction": "Pt(solid) + CH4(g) → Pt(CH3)* + 0.5 H2(g)", "rev-vdW-DF2": 1.12, "r²SCAN+rVV10": 1.04, "optB88-vdW": 1.09, "RPBE": 1.28, "range": "0.24 eV, 21% of their mean size (0.08 eV without RPBE)", "signs": "agree"}, "in_rev-vdW-DF2": {"bonded": "Pt to 3 Pt", "bonds_to_the_slab_Å": {"Pt1–Pt(s)": [2.56, 2.56, 2.56]}, "own_bonds_Å": {"Pt1–C2": 2.01, "C2–H3": 1.1, "C2–H4": 1.1, "C2–H5": 1.1}, "bader_charge_e": 0.05, "bader_charges_e": {"Pt1": 0.08, "C2": -0.15, "H3": 0.04, "H4": 0.04, "H5": 0.04}, "work_function_eV": {"clean": 5.95, "with_it": 5.48}, "d_band_centre_of_the_bonded_atoms_when_clean_eV": -2.18, "largest_move_of_a_slab_atom_Å": 0.16, "wavenumbers_cm-1": "29 39 100 103 128 136 547 637 638 1138 1357 1358 2913 3012 3013", "structure_Å": "Pt1 0.00 0.00 1.85; C2 0.00 0.02 3.86; H3 0.42 0.98 4.19; H4 -1.04 -0.10 4.20; H5 0.63 -0.82 4.20; Pt(s) -1.05 1.42 0.01; Pt(s) 1.76 0.20 0.01; Pt(s) -0.70 -1.63 0.01"}, "run_times": ["a search for a fragment's poses with the learned potential PET-MAD (81 atoms): 172 s on 16 vCPUs (Intel Xeon).", "relaxations with a learned potential, and not DFT (81 atoms): 16 s on one shared H100.", "rev-vdW-DF2 relaxation of a slab, 5 runs (76 to 81 atoms): 85 to 842 s each on 16 vCPUs (AMD EPYC, Intel Xeon).", "rev-vdW-DF2 single point on a slab, with a search for lower electronic states, 3 runs (76 to 81 atoms): 26 to 530 s each on 16 vCPUs (AMD EPYC).", "r²SCAN+rVV10 single point on a slab, with a search for lower electronic states, 2 runs (76 to 81 atoms): 201 to 680 s each on 16 vCPUs (AMD EPYC, Intel Xeon).", "optB88-vdW single point on a slab, with a search for lower electronic states, 2 runs (76 to 81 atoms): 106 to 305 s each on 16 vCPUs (AMD EPYC, Intel Xeon).", "RPBE single point on a slab, with a search for lower electronic states, 2 runs (76 to 81 atoms): 66 to 88 s each on 16 vCPUs (AMD EPYC, Intel Xeon).", "rev-vdW-DF2 force constants of an adsorbate by finite differences in the DFT code (81 atoms): 2,486 s on 16 vCPUs (Intel Xeon)."]}